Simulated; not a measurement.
{"formula": "Ca3Zn3Al", "space_group": "C2/m", "property": "Bader charges", "method": {"name": "r²SCAN, with Bader's analysis of the density", "program": "our DFT code", "known_error": "In our tests on over 100 crystals, our DFT code's and VASP's mean charges of an element differed by 0.01 e in the median, and by about 0.3 e at most, in perchlorates, where our DFT code's match a calculation with all the electrons."}, "notes": ["Sites are numbered by element in the order of the structure's list, and are given only where an element's atoms differ by 0.05 e or more.", "A Bader charge is not an oxidation state: in a salt it's usually smaller, and in an alloy it also counts how the atoms share the space.", "Our own script averages the atoms' charges, and gives any maximum of the density on a bond between two like atoms of a non-metal or metalloid to those atoms.", "Electrons between the atoms, as in an electride, count as an atom's unless the density has a maximum there."], "caution": "The crystal's structure or ground state is in some doubt; see the notes after the results.", "values": {"mean_charges_e": {"Ca": 1.32, "Zn": -1.36, "Al": 0.12}, "charges_of_unlike_sites_e": {"Zn1": -1.3, "Zn2": -1.33, "Zn3": -1.44}, "mean_basin_volumes_Å3": {"Ca": 16.3, "Zn": 33.1, "Al": 21.3}}, "structure": {"cell": {"a": 11.238, "b": 4.35, "c": 14.782, "beta": 110.15}, "sites": [["Ca", "4i", 0.0241, 0, 0.3828], ["Ca", "4i", 0.1053, 0, 0.9204], ["Ca", "4i", 0.2505, 0, 0.2329], ["Zn", "4i", 0.3749, 0, 0.4603], ["Zn", "4i", 0.4029, 0, 0.9213], ["Zn", "4i", 0.446, 0, 0.7607], ["Al", "4i", 0.2546, 0, 0.5887]], "relaxed_in": "r²SCAN", "starting_structure": "a calculated one from the Alexandria database"}, "ground_state": {"method": "r²SCAN", "program": "our DFT code", "energy_above_hull_meV_per_atom": 18, "magnetic_order": "none"}, "notes_on_the_results": {"notes": ["The remaining notes are on the crystal's structure and ground state.", "Another structure of this formula, one built by analogy with a form of Ca₃Ni₃Al, in space group Cmcm, lies 15 meV per atom below the crystal."]}, "run_times": {"this_property": ["Our DFT code, r²SCAN single point with Bader charges (14 atoms, 288 k-points): 20 s on 16 vCPUs (AMD EPYC)."]}}